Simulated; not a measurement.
{"formula": "DyPtSb", "space_group": "F-43m", "property": "Pockels effect", "method": {"name": "r²SCAN perturbation theory for χ⁽²⁾, the Raman tensors, the Born charges and the vibrations at Γ, in a clamped cell at 0 K and at low optical frequency", "program": "Our DFT code, with our own scripts for combining those by Veithen, Gonze and Ghosez's formula", "known_error": "The error of these figures isn't known, since our tests against measurement counted no such run."}, "notes": ["A direction in square brackets is a lattice vector's.", "If spin–orbit coupling, which this response leaves out, makes the real gap narrower than r²SCAN's is without it, the electrons' response is probably larger, and if it closes or inverts the gap these values don't hold.", "The remaining notes are on the crystal's structure and ground state.", "Dy is calculated as trivalent, with its 4f electrons held in the core, so their moment and levels are left out. Its PAW file is pslibrary's, regenerated with an added f projector that was set by agreement with VASP.", "The ground state's band edges weren't searched for again with spin–orbit coupling, so its gap with that may be too wide. The ground state's two gaps alone don't show whether spin–orbit coupling has inverted the bands.", "With spin–orbit coupling a gap in r²SCAN is usually too narrow, unless the bands are inverted, so it needn't be nearer the real one than the gap without.", "The ground state's values with spin–orbit coupling are our DFT code's without it, plus the changes that VASP finds in r²SCAN, since our DFT code can't add it with our PAW files that hold 4f electrons in the core."], "caution": "Some of these results are doubtful; see the notes after them.", "structure": {"cell": {"a": 6.568}, "sites": [["Dy", "4a", 0, 0, 0], ["Pt", "4c", 0.25, 0.25, 0.25], ["Sb", "4b", 0.5, 0.5, 0.5]], "relaxed_in": "r²SCAN", "starting_structure": "a calculated one from the Materials Project"}, "values": {"largest_r_pm_per_V": null, "largest_n3r_pm_per_V": null, "largest_n3r_over_the_permittivity_along_the_field_pm_per_V": null}, "ground_state": {"method": "r²SCAN", "program": "our DFT code", "energy_above_hull_meV_per_atom": 0, "magnetic_order_without_4f_moments": "none"}, "notes_on_the_results": {"notes": ["This run failed a check, so its figures are only in these notes, as calculated, and aren't given as values. In r²SCAN the least direct gap is only 0.44 eV, under our limit of 0.7 eV, below which a response of third order depends strongly on the gap, and may not be converged.", "The electrons' response keeps r²SCAN's own gap, which is about 0.4 eV on its k-mesh, though a mesh can miss the band edges. The cell is clamped, as above its acoustic resonances, so the part that a piezoelectric strain adds is left out.", "r in pm/V, with its electrons' and its ions' parts in brackets, and x, y and z along a, b and c: r₄₁ = +14.8 (+15.8, −0.97), and symmetry gives the rest.", "The largest coefficient for any polarisation of the light and direction of the field is 17.1 pm/V, for light polarised along [111] and a field along [111]. The clamped permittivity along that field is 19.4.", "Of that coefficient, taken as positive, the electrons give +18.2 pm/V and the ions −1.12. The ions' largest parts come from the vibrations at 126 cm⁻¹ (−1.61 pm/V, with its kinetic energy 55% on Pt and 36% on Sb) and 152 cm⁻¹ (+0.48 pm/V, with 57% on Dy and 39% on Sb).", "The electrons' refractive index n at low frequency is 4.235. A field E changes the refractive index n by −n³rE/2.", "The product n³r reaches 1298 pm/V, for about the same light and field as r.", "The ratio of n³r to the clamped permittivity along the field reaches 67.0 pm/V, for about the same light and field as r.", "The remaining notes are on the crystal's structure and ground state.", "Without spin–orbit coupling, a narrow gap in r²SCAN of a compound of Sb, Te, Hg or Tl can be too wide as well as too narrow."]}, "run_times": {"this_property": ["Our DFT code, r²SCAN DFPT Raman tensors and χ⁽²⁾ with their ground state (3 atoms, 5×5×5 k-mesh, 8×8×8 non-uniform k-mesh for the field's response in a reduced basis): 2.1 min on 16 vCPUs (AMD EPYC).", "Our DFT code, r²SCAN DFPT Γ-point phonons, permittivity and Born charges with their ground state (3 atoms, 8×8×8 k-mesh, 10×10×10 non-uniform k-mesh for the field's response in a reduced basis): 2.3 min on 4 vCPUs (AMD EPYC).", "Together these used 44 vCPU-minutes."]}}